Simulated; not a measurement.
{"series": "Loss of H from WHZ5 as a radical, in the gas", "what_changes": "the ligand Z, which stays", "about": "These values are gathered from the members' own records, and the series may have further members that aren't given here. A pair of members is compared in the methods that have both. The methods disagree on it if two put it in opposite orders, each by more than any stated margin, and it's otherwise too close to tell if one is within that margin. Signs are counted likewise. A percentage is null where the mean size is within the margin. Agreement between methods doesn't show that they're right.", "quantities": [{"quantity": "the reaction's enthalpy at 298 K, in kJ/mol", "methods_and_checks": ["Single points, in Gaussian bases, on PBE0-D3(BJ) structures, with shared vibrational and spin–orbit terms. CCSD(T) is in a triple-zeta basis, with MP2's correction to quadruple zeta. A member may never have been made. The check that follows covers only the members that are marked as within it. On 30 measured transition metals' bond enthalpies (nearly all to F, Cl or methyl, and none of them to Zr or Hf), ωB97M-V is off by a mean of 18 kJ/mol (4.8%), and passes the marks that were set beforehand."], "members": [{"member": "WH6 (Z = H)", "ωB97M-V": 265.9, "PBE0-D3(BJ)": 264.0, "r²SCAN-D4": 268.1, "ωB97M(2)": 276.4, "CCSD(T)": 273.6}, {"member": "WHF5 (Z = F)", "ωB97M-V": 195.1, "PBE0-D3(BJ)": 200.2, "r²SCAN-D4": 226.0, "ωB97M(2)": 203.4, "CCSD(T)": 202.2}, {"member": "WHCl5 (Z = Cl)", "note": "WCl5 has a degenerate ground state, whose spin–orbit lowering (about 13 kJ/mol to first order) is treated only roughly, and may be missed in part or wholly. Every method shares that error.", "ωB97M-V": 129.1, "PBE0-D3(BJ)": 135.7, "r²SCAN-D4": 148.3, "ωB97M(2)": 139.9, "CCSD(T)": 140.2}], "agreement": {"margin": 4.0, "all methods": {"on_each_member's_sign": {"agree": 3, "disagree": 0}, "on_each_pair's_order": {"agree": 3, "disagree": 0}}, "PBE0-D3(BJ) against ωB97M-V": {"on_each_member's_sign": {"agree": 3, "disagree": 0}, "on_each_pair's_order": {"agree": 3, "disagree": 0}, "mean_difference": 3.27, "mean_absolute_difference_as_percent_of_the_mean_size": 2.3, "mean_absolute_difference_in_changes_between_members_as_percent_of_their_mean_size": 6.2}, "r²SCAN-D4 against ωB97M-V": {"on_each_member's_sign": {"agree": 3, "disagree": 0}, "on_each_pair's_order": {"agree": 3, "disagree": 0}, "mean_difference": 17.4, "mean_absolute_difference_as_percent_of_the_mean_size": 8.9, "mean_absolute_difference_in_changes_between_members_as_percent_of_their_mean_size": 21.0}, "ωB97M(2) against ωB97M-V": {"on_each_member's_sign": {"agree": 3, "disagree": 0}, "on_each_pair's_order": {"agree": 3, "disagree": 0}, "mean_difference": 9.87, "mean_absolute_difference_as_percent_of_the_mean_size": 5.0, "mean_absolute_difference_in_changes_between_members_as_percent_of_their_mean_size": 1.8}, "CCSD(T) against ωB97M-V": {"on_each_member's_sign": {"agree": 3, "disagree": 0}, "on_each_pair's_order": {"agree": 3, "disagree": 0}, "mean_difference": 8.63, "mean_absolute_difference_as_percent_of_the_mean_size": 4.4, "mean_absolute_difference_in_changes_between_members_as_percent_of_their_mean_size": 2.9}}}, {"quantity": "the length of the bond that breaks, in Å", "methods_and_checks": ["Relaxed in PBE0-D3(BJ), in the DFT code. On 33 measured gas-phase bond lengths, PBE0-D3(BJ) is off by a mean of 0.009 Å (0.5%), and passes the marks that were set beforehand."], "members": [{"member": "WH6 (Z = H)", "PBE0-D3(BJ)": 1.7}, {"member": "WHF5 (Z = F)", "PBE0-D3(BJ)": 1.683}, {"member": "WHCl5 (Z = Cl)", "PBE0-D3(BJ)": 1.655}]}]}